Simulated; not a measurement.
{"formula": "FeScO3", "space_group": "P6_3cm", "property": "electric field gradients and quadrupole couplings", "method": {"name": "r²SCAN+U (U = 2.5 eV on Fe)", "program": "dft", "known_error": "In our tests on 74 crystals, none a known magnet or with a U, 83 quadrupole couplings lay typically 10% from the measured ones, but small ones can be far off, and in four salts with nearly degenerate d orbitals Fe's Mössbauer splittings were mostly 1.6 to 3 times too large."}, "notes": ["The gradients are for atoms at rest. Vzz is the tensor's principal value of largest size. A coupling is the size of eQVzz/h, for the isotope's tabulated quadrupole moment Q (Stone, IAEA, INDC(NDS)-0833, 2021). A site's number counts its element's sites in the structure's order.", "The gradients are those of the magnetic state, whose order, uneven filling of the orbitals or slight distortion can give a site a gradient or an asymmetry that the structure's symmetry forbids. Where it makes a site's atoms differ, the largest is given. An NQR line leaves out the hyperfine field of that order, which would split it.", "The remaining notes are on the crystal's structure and ground state.", "A non-collinear magnetic order, of which none was calculated, may be lower.", "In our tests on oxides, the gap in r²SCAN with a U missed measured ones by 0.5 eV on average, and was about as often too wide as too narrow.", "r²SCAN+U can choose the wrong magnetic order, or give one to a crystal that really has none."], "caution": "The crystal's structure or ground state is in some doubt; see the notes after the results.", "values": {"sites": {"Fe": {"Vzz_1e21_V_per_m2": -7.12, "asymmetry": 0.24}, "Sc1": {"Vzz_1e21_V_per_m2": 1.73, "asymmetry": 0.03, "Vzz_axis": "along c (towards a neighbouring O)", "isotope": "45Sc", "quadrupole_coupling_size_MHz": 9.18, "highest_NQR_line_MHz": 1.97}, "Sc2": {"Vzz_1e21_V_per_m2": 4.06, "asymmetry": 0.01, "Vzz_axis": "along c", "isotope": "45Sc", "quadrupole_coupling_size_MHz": 21.6, "highest_NQR_line_MHz": 4.63}, "O1": {"Vzz_1e21_V_per_m2": -5.81, "asymmetry": 0.16, "isotope": "17O", "quadrupole_coupling_size_MHz": 3.6, "highest_NQR_line_MHz": 1.07}, "O2": {"Vzz_1e21_V_per_m2": -6.37, "asymmetry": 0.14, "isotope": "17O", "quadrupole_coupling_size_MHz": 3.94, "highest_NQR_line_MHz": 1.18}, "O3": {"Vzz_1e21_V_per_m2": 1.71, "asymmetry": 0.67, "isotope": "17O", "quadrupole_coupling_size_MHz": 1.06, "highest_NQR_line_MHz": 0.296}, "O4": {"Vzz_1e21_V_per_m2": 1.77, "asymmetry": 0.53, "isotope": "17O", "quadrupole_coupling_size_MHz": 1.1, "highest_NQR_line_MHz": 0.313}}}, "structure": {"cell": {"a": 5.763, "c": 11.605}, "sites": [["Fe", "6c", 0.3338, 0, 0], ["Sc", "2a", 0, 0, 0.2264], ["Sc", "4b", "1/3", "2/3", 0.2657], ["O", "2a", 0, 0, 0.027], ["O", "4b", "1/3", "2/3", 0.4785], ["O", "6c", 0.306, 0, 0.8307], ["O", "6c", 0.3617, 0, 0.1668]], "relaxed_in": "r²SCAN+U (U = 2.5 eV on Fe)", "starting_structure": "a calculated one from the Materials Project"}, "ground_state": {"method": "r²SCAN+U", "program": "dft", "energy_above_hull_meV_per_atom": 23, "magnetic_order": "antiferromagnetic"}, "notes_on_the_results": {"notes": ["The remaining notes are on the crystal's structure and ground state.", "In rougher runs, whose k-points may differ, another magnetic order lies only 0.3 meV per Fe below the one that is given, and has a gap in r²SCAN+U that is about 0.4 eV narrower.", "In its magnetic order, a distortion shifts atoms by up to 0.02 Å, which is averaged out in the structure that is given."]}, "run_times": {"this_property": ["r²SCAN+U single point with electric field gradients (60 atoms, 96 k-points, spin-polarised): 7.2 min on 16 vCPUs (Intel Xeon)."]}}